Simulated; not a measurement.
{"step": "HfNBr* → HfBr* + N*", "face": "HfN(100)", "about": "Part of a network of reactions for the thermal atomic layer deposition of HfN on itself. The slab was cut from the crystal at rev-vdW-DF2's lattice (a = 4.529 Å), and is 6.9 Å thick, with its lowest 50% of atoms held and Hf and N outermost. In rev-vdW-DF2 it had the lowest surface energy of 6 endings with the film's own formula, of 6 low-index faces that aren't polar, each in its smallest cell. In rev-vdW-DF2's tests of this slab with Cl, CO and an adatom, a finer k-mesh than the energies' moved an energy of adsorption by up to 0.02 eV (1.1%), a wider cell (where the site was the same) by 0.01 eV (0.6%), and more held layers by 0.07 eV (3.0%), where the percentages are of those energies' mean size. Its low work function can bring the program's warning of density in the vacuum, but 7.5 Å more vacuum moved the energies of NH₃, NH₂ and Br by at most 0.001 eV (0.1% of their binding). Vibrations are taken on a rigid slab, so by the reduced mass the stretch of a bond to one of its N, other than H's, can be a quarter or more too low.", "method": "Plane-wave PAW DFT in our DFT code. rev-vdW-DF2 made the structures and vibrations, from starts that learned potentials proposed, and r²SCAN+rVV10, optB88-vdW and RPBE are single points on those structures. optB88-vdW is close kin to rev-vdW-DF2, so their agreement shows little, and RPBE has no dispersion, so it binds large fragments too weakly. A star marks what is adsorbed. Each fragment is alone in its cell on a clean face, where a film that grows is crowded and rough. Energies are electronic, with no zero-point energy unless they say so. The slab is Hf40N40, with its lowest 40 atoms held, in a cell of 1.03 nm² by 22.5 Å, with a dipole correction. Its k-mesh is 2×2 shifted for structures and 3×3 for energies, which are extrapolated from a Gaussian smearing of 0.2 eV. Each energy had a search for lower electronic states. rev-vdW-DF2's also tested for a magnet, and the other methods have spin only where it found one. Wavenumbers are with the slab held still, so by the reduced mass the stretch of a bond to one of its atoms is too low, by up to about half where that atom is much the lighter. Reactants and products are each at their lowest found, and apart, from runs that aren't among those timed here. Atoms count as bonded within 1.22 times the sum of their covalent radii plus 0.1 Å, and hollows of different stacking aren't told apart.", "search": "The learned potential PET-MAD began 18 scans and 40 guesses with the bonds half made, and refined the lowest, which it also tried at 24 other places. Another learned potential climbed from 32 copies of the lowest tops. DFT tried 2 of the lowest paths, and a lower one may exist. Moves between sites and conformers are taken to be faster than the step. One calculator jumped between all these structures, which is the likely cause of any warning on its trajectory's energy.", "known_errors": ["Against 15 barriers of small molecules on Ru, Rh, Ir and NiAl, derived from measurements (three are those of functionals that match molecular beams, one of them RPBE), the mean absolute error was 0.41 eV (46% of the mean size) in rev-vdW-DF2, 0.50 (55%) in r²SCAN+rVV10, 0.35 (39%) in optB88-vdW and 0.16 (18%) in RPBE. On average rev-vdW-DF2 put the 7 from the gas 0.56 eV (77%) too low, the 5 splittings on the surface 0.29 eV (31%) too low and the 3 recombinations 0.28 eV (22%) too high. In rev-vdW-DF2, 29 differences between them of over 0.2 eV (0.87 on average) were 58% off, and 86% had the right sign. So rev-vdW-DF2 missed our pass mark (0.2 eV and 25%, with differences under 50% off and 85% right in sign). RPBE met it. Trends between faces are barely tested. No measured case had a halogen, a precursor or a large ligand, or was on Mo or a silicide.", "In all 26 whole reactions that were checked against tabulated enthalpies (of metal halides, carbonyls and RuO₄), all four methods put the way from the gaseous precursor to the film too far uphill, by a mean 1.6 to 1.9 eV a molecule (47% to 57% of the mean size). Their spread doesn't show this error, and how it's shared among the steps is unknown.", "A random 162 steps were searched again on PET-MAD alone, about three times as hard and from another seed. In rev-vdW-DF2 its top was over 0.1 eV lower (about 14% of a typical barrier) in 24, and that much higher in 11. Only 10 of the lower ones were converged saddles that lead to the products, and those were at most 0.5 eV lower.", "As a test of the program alone, VASP made r²SCAN+rVV10 single points on the same structures for 1099 steps of smaller fragments without spin. Its barriers differed from our DFT code's by a mean 0.004 eV (0.6% of their mean size), and by at most 0.03."], "outcome": "The top is a saddle that was converged on DFT's forces, with a negative curvature along its mode. DFT relaxations from its two sides gave the structures before and after it. Those could stop at 0.05 eV/Å, so either may be a shelf and no true minimum.", "top_above_the_reactants_eV": {"rev-vdW-DF2": 3.33, "r²SCAN+rVV10": 3.37, "optB88-vdW": 3.29, "RPBE": 3.35, "range": "0.08 eV, 2% of their mean size (0.08 eV without RPBE)"}, "reaction_energy_eV": {"rev-vdW-DF2": 2.9, "r²SCAN+rVV10": 2.8, "optB88-vdW": 2.83, "RPBE": 2.85, "range": "0.10 eV, 4% of their mean size (0.10 eV without RPBE)", "signs": "agree"}, "rates": {"about": "By transition-state theory, at kT/h over the highest in free energy of the top and the two sides, with no tunnelling, diffusion or count of equivalent paths. Where two fragments meet, a constant is per site, and is to be multiplied by both coverages. The adsorbate's atoms vibrate harmonically on a rigid slab, with imaginary modes and those under 50 cm⁻¹ raised to that, which understates the entropy of what is loosely bound.", "°C": [200, 300, 400], "forward": {"rev-vdW-DF2_zero_point_change_to_the_top_eV": -0.03, "rev-vdW-DF2_prefactor_over_the_top_at_300_°C_per_s": "2.9e+12", "log10_rate_constant_per_s": {"rev-vdW-DF2": [-22.7, -16.5, -12.2], "r²SCAN+rVV10": [-23.1, -16.9, -12.5], "optB88-vdW": [-22.3, -16.2, -11.9], "RPBE": [-23.0, -16.8, -12.4], "range": [0.8, 0.7, 0.6], "range_without_RPBE": [0.8, 0.7, 0.6]}}, "backward": {"rev-vdW-DF2_zero_point_change_to_the_top_eV": -0.02, "rev-vdW-DF2_prefactor_over_the_top_at_300_°C_per_s": "2.8e+12", "log10_rate_constant_per_s": {"rev-vdW-DF2": [8.1, 8.9, 9.4], "r²SCAN+rVV10": [6.6, 7.6, 8.3], "optB88-vdW": [7.7, 8.6, 9.2], "RPBE": [7.3, 8.2, 8.9], "range": [1.5, 1.3, 1.1], "range_without_RPBE": [1.5, 1.3, 1.1]}}}, "in_rev-vdW-DF2": {"apart": {"HfNBr*": "Hf to 4 Hf and 1 N; Br to 1 Hf; N to 1 Hf", "HfBr*": "Hf to 4 Hf and 1 N; Br to 1 Hf", "N*": "N to 2 Hf"}, "along_the_path": {"before": {"eV_against_the_top_on_the_structures_mesh": -3.02, "parting_Hf1–N3_Å": 1.87, "bonded": "Hf to 4 Hf and 1 N; Br to 1 Hf; N to 1 Hf"}, "top": {"eV_against_the_top_on_the_structures_mesh": 0.0, "parting_Hf1–N3_Å": 3.02, "bonded": "Hf to 4 Hf and 1 N; Br to 1 Hf; N to 2 Hf"}, "after": {"eV_against_the_top_on_the_structures_mesh": -0.27, "parting_Hf1–N3_Å": 3.87, "bonded": "Hf to 4 Hf and 1 N; Br to 1 Hf; N to 2 Hf"}}, "at_the_top": {"bonds_to_the_slab_Å": {"Hf1–N(s)": [2.09], "Hf1–Hf(s)": [2.86, 3.08, 3.21, 3.34], "Br2–Hf(s)": [2.83], "N3–Hf(s)": [2.03, 2.07]}, "own_bonds_Å": {"Hf1–Br2": 2.65}, "bader_charge_e": -1.17, "bader_charges_e": {"Hf1": 0.91, "Br2": -0.68, "N3": -1.39}, "work_function_eV": {"clean": 2.87, "with_it": 3.59}, "d_band_centre_of_the_bonded_atoms_when_clean_eV": 1.44, "moment_of_the_cell_μB": 0.45, "largest_move_of_a_slab_atom_Å": 0.49, "wavenumbers_cm-1": "70i 41 68 92 142 169 246 350 551", "structure_Å": "Hf1 0.00 0.00 2.06; Br2 2.10 -1.41 2.82; N3 0.46 2.95 1.61; Hf(s) 1.06 1.77 0.08; Hf(s) 2.06 -1.34 0.00; Hf(s) -2.13 0.66 -0.07; Hf(s) -1.04 -2.42 0.01; N(s) -0.01 -0.30 -0.01; Hf(s) 0.04 4.48 0.28"}}, "run_times": ["a search for a fragment's poses with the learned potential PET-MAD (83 atoms): 297 s on 16 vCPUs (AMD EPYC).", "a search for a step's saddles with the learned potential PET-MAD (83 atoms): 795 s on 16 vCPUs (Intel Xeon).", "rev-vdW-DF2 search for a saddle and its ends in our DFT code, with the learned potential PET-MAD choosing the steps, 2 runs (83 atoms): 396 to 2,874 s each on 16 vCPUs (AMD EPYC, Intel Xeon).", "rev-vdW-DF2 relaxation of a slab in our DFT code (80 atoms): 41 s on 16 vCPUs (AMD EPYC).", "rev-vdW-DF2 single point on a slab in our DFT code, with a search for lower electronic states, 3 runs (80 to 83 atoms): 29 to 964 s each on 16 vCPUs (AMD EPYC).", "r²SCAN+rVV10 single point on a slab in our DFT code, with a search for lower electronic states, 2 runs (80 to 83 atoms): 399 to 1,154 s each on 16 vCPUs (AMD EPYC, Intel Xeon).", "optB88-vdW single point on a slab in our DFT code, with a search for lower electronic states, 2 runs (80 to 83 atoms): 164 to 561 s each on 16 vCPUs (AMD EPYC, Intel Xeon).", "RPBE single point on a slab in our DFT code, with a search for lower electronic states, 2 runs (80 to 83 atoms): 51 to 1,365 s each on 16 vCPUs (AMD EPYC, Intel Xeon).", "searches for saddles and their ends with a learned potential, and not DFT (83 atoms): 17 s on one shared H100.", "rev-vdW-DF2 force constants of an adsorbate by finite differences in our DFT code (83 atoms): 575 s on 16 vCPUs (Intel Xeon)."]}